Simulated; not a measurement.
{"formula": "Ca2TaWO6", "space_group": "P2_1/m", "property": "electric field gradients and quadrupole couplings", "method": {"name": "r²SCAN+U (U = 3 eV on W)", "program": "dft", "known_error": "In our tests on 74 crystals, none a known magnet or with a U, 83 quadrupole couplings lay typically 10% from the measured ones, but small ones can be far off, and in four salts with nearly degenerate d orbitals Fe's Mössbauer splittings were mostly 1.6 to 3 times too large."}, "notes": ["The gradients are for atoms at rest. Vzz is the tensor's principal value of largest size. A coupling is the size of eQVzz/h, for the isotope's tabulated quadrupole moment Q (Stone, IAEA, INDC(NDS)-0833, 2021). A site's number counts its element's sites in the structure's order.", "Spin–orbit coupling is left out, which can move the gradients at and beside Ta and W. In our tests it moved some heavy elements' by next to nothing, and Bi's in Bi₂Se₃ by over half.", "We haven't compared a gradient at W with measurement, so the known error doesn't cover it.", "The gradients are those of the magnetic state, whose order, uneven filling of the orbitals or slight distortion can give a site a gradient or an asymmetry that the structure's symmetry forbids. Where it makes a site's atoms differ, the largest is given. An NQR line leaves out the hyperfine field of that order, which would split it.", "The remaining notes are on the crystal's structure and ground state.", "The gap in r²SCAN+U may be too narrow, but a U on Mo or W can also open a gap in a crystal that is really a metal.", "The magnetic orders were compared without spin–orbit coupling, which is strong on W, and can change which is lowest.", "r²SCAN+U can choose the wrong magnetic order, or give one to a crystal that really has none."], "caution": "Some of these results are doubtful; see the notes after them.", "structure": {"cell": {"a": 5.49, "b": 7.862, "c": 5.686, "beta": 90.19}, "sites": [["Ca", "2e", 0.0101, 0.25, 0.5449], ["Ca", "2e", 0.4902, 0.25, 0.0602], ["Ta", "2a", 0, 0, 0], ["W", "2d", 0.5, 0, 0.5], ["O", "2e", 0.6103, 0.25, 0.4521], ["O", "2e", 0.9079, 0.25, 0.9661], ["O", "4f", 0.1888, 0.0502, 0.2867], ["O", "4f", 0.2916, 0.0475, 0.8093]], "relaxed_in": "r²SCAN+U (U = 3 eV on W)", "starting_structure": "a calculated one from the Materials Project"}, "values": {"sites": {"Ca1": {"Vzz_1e21_V_per_m2": -1.91, "asymmetry": 0.69, "isotope": "43Ca", "quadrupole_coupling_size_MHz": 1.88, "highest_NQR_line_MHz": 0.383}, "Ca2": {"Vzz_1e21_V_per_m2": -3.2, "asymmetry": 0.03, "isotope": "43Ca", "quadrupole_coupling_size_MHz": 3.16, "highest_NQR_line_MHz": 0.677}, "Ta": {"Vzz_1e21_V_per_m2": 24.2, "asymmetry": 0.04, "isotope": "181Ta", "quadrupole_coupling_size_MHz": 1856, "highest_NQR_line_MHz": 398}, "W": {"Vzz_1e21_V_per_m2": -21.1, "asymmetry": 0.09}, "O1": {"Vzz_1e21_V_per_m2": 4.59, "asymmetry": 0.12, "Vzz_axis": "along b", "isotope": "17O", "quadrupole_coupling_size_MHz": 2.84, "highest_NQR_line_MHz": 0.851}, "O2": {"Vzz_1e21_V_per_m2": 3.1, "asymmetry": 0.06, "Vzz_axis": "along b", "isotope": "17O", "quadrupole_coupling_size_MHz": 1.92, "highest_NQR_line_MHz": 0.576}, "O3": {"Vzz_1e21_V_per_m2": 2.77, "asymmetry": 0.66, "Vzz_axis": "towards a neighbouring W", "isotope": "17O", "quadrupole_coupling_size_MHz": 1.71, "highest_NQR_line_MHz": 0.48}, "O4": {"Vzz_1e21_V_per_m2": -2.9, "asymmetry": 0.81, "Vzz_axis": "at 65° to its shortest bond (to Ta)", "isotope": "17O", "quadrupole_coupling_size_MHz": 1.8, "highest_NQR_line_MHz": 0.49}}}, "ground_state": {"method": "r²SCAN+U", "program": "dft", "energy_above_hull_meV_per_atom": 86, "magnetic_order": "antiferromagnetic"}, "notes_on_the_results": {"notes": ["By Löwdin's projections, O1's p orbital along the axis of Vzz holds 1.61 electrons, and the two across it 1.73 each on average; O2's p orbital along the axis of Vzz holds 1.62 electrons, and the two across it 1.70 each on average; O4's p orbital along the axis of Vzz holds 1.72 electrons, and the two across it 1.65 each on average. These counts move charge from anions to cations, so they compare only between sites with like neighbours, and to about 0.03 electron. In our tests an imbalance of under 0.2 electron followed the gradient poorly.", "Where the asymmetry is near 1, Vzz's sign and axis say little.", "The remaining notes are on the crystal's structure and ground state.", "Another structure of this formula, one from the Materials Project in space group P2_1/c, lies 21 meV per atom below the crystal.", "The lowest calculated mixture of competing phases rests on the fitted energy of W, with which that metal's compounds are usually off by 0.1 eV for each of its atoms, and seldom by over 0.3. Alloys and other metal-rich compounds of W are left out in r²SCAN+U, and one of them might lower the mixture."]}, "run_times": {"this_property": ["r²SCAN+U single point with electric field gradients (40 atoms, 90 k-points, spin-polarised): 2.0 min on 16 vCPUs (Intel Xeon).", "r²SCAN+U single point (40 atoms, 90 k-points, spin-polarised): 64 s on 16 vCPUs (AMD EPYC).", "Together these used 49 vCPU-minutes."]}}